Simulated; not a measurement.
{"formula": "TaMoSb", "space_group": "P4/nmm", "property": "plasma frequency and Fermi velocity", "method": {"name": "r²SCAN+rVV10", "program": "The DFT code and BoltzTraP2 26.3.1", "known_error": "In our tests on 28 metals, its plasma frequencies missed the measured ones by 13% in the median and were mostly too high, most of all in the magnets Fe and FeSn, at 1.7 and 2.6 times the measured."}, "notes": ["BoltzTraP2 interpolated the bands from 424 irreducible k-points. The sums over the Fermi surface are at 300 K, without spin–orbit coupling. The plasma frequency is Drude's, unscreened. All electrons are taken to have one mean free path λ, which isn't calculated. Correlations that make electrons heavier are left out."], "structure": {"origin_choice": 2, "cell": {"a": 3.329, "c": 10.694}, "sites": [["Ta", "2c", 0.25, 0.25, 0.0779], ["Mo", "2c", 0.25, 0.25, 0.7842], ["Sb", "2c", 0.25, 0.25, 0.3622]], "relaxed_in": "r²SCAN+rVV10", "starting_structure": "a calculated one from the Alexandria database"}, "values": {"plasma_frequency_eV": 2.99, "rms_fermi_velocity_1e5_m_per_s": 3.45, "resistivity_times_mean_free_path_1e-16_ohm_m2": 21.0, "lowest_plasma_frequency_eV": 2.43, "highest_plasma_frequency_eV": 3.23, "resistivity_times_mean_free_path_along_best_axis_1e-16_ohm_m2": 18.0, "resistivity_times_mean_free_path_along_worst_axis_1e-16_ohm_m2": 31.6}, "ground_state": {"method": "r²SCAN+rVV10", "program": "dft", "energy_above_hull_meV_per_atom": 106, "magnetic_order": "none"}, "notes_on_the_results": {"notes": ["The plasma frequency is 3.23 eV in the ab plane and 2.43 along c, with a root mean square of 2.99. On their own k-mesh, these sums have 0.57 states per eV and atom at the Fermi level.", "The resistivity times λ is 18.0 × 10⁻¹⁶ Ω m² in the ab plane and 31.6 along c, with a harmonic mean of 21.0."]}, "run_times": {"this_property": ["r²SCAN+rVV10 single point with band energies (6 atoms, 392 k-points, bands at 72 k-points): 14 s on 4 vCPUs (AMD EPYC).", "r²SCAN+rVV10 single point with band energies, 4 runs (6 atoms, 392 k-points): from 6 s (bands at 180 k-points) to 10 s (bands at 320 k-points) on 16 vCPUs (AMD EPYC), summing to 31 s.", "BoltzTraP2, band interpolation and Boltzmann transport, 3 runs (6 atoms, 6 bands): from 4 s (72 irreducible k-points) to 5 s (424 irreducible k-points) on 4 vCPUs (AMD EPYC), summing to 13 s.", "Together these used 10 vCPU-minutes."]}}